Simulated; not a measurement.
{"formula": "BiPtScO6", "space_group": "P4_2nm", "property": "spin–orbit splittings at the band edges", "method": {"name": "r²SCAN with spin–orbit coupling", "program": "dft", "known_error": "In our tests on 11 semiconductors with no atom heavier than tellurium, r²SCAN's split-off energies were typically 5% under the measured ones (in Carrier and Wei, arXiv:cond-mat/0403409), while its gaps are usually too narrow, and its spin splittings have had only one test against measurement (Sakano et al., arXiv:1205.3005)."}, "notes": ["The bands, and so the gap, were made self-consistent with spin–orbit coupling, with no atom moved.", "Coordinates of k are in the reciprocal axes of the conventional cell."], "caution": "Some of these results are doubtful; see the notes after them.", "structure": {"cell": {"a": 4.766, "c": 9.703}, "sites": [["Bi", "2a", 0, 0, 0], ["Pt", "2a", 0, 0, 0.3345], ["Sc", "2a", 0, 0, 0.6681], ["O", "4c", 0.1857, 0.1857, 0.4975], ["O", "4c", 0.1891, 0.1891, 0.1771], ["O", "4c", 0.2025, 0.2025, 0.8318]], "relaxed_in": "r²SCAN", "starting_structure": "a calculated one from the Alexandria database"}, "values": {"r²SCAN_gap_without_the_coupling_eV": 0.33, "r²SCAN_gap_with_the_coupling_eV": 0.41, "valence_top_at": "near k = (0.47, 0.44, 0.47)", "conduction_bottom_at": "near k = (0.49, 0.49, 0.49)", "valence_spin_splitting_meV": 15, "valence_spin_splitting_coefficient_α_eV_Å": "under 0.05", "conduction_spin_splitting_meV": 10, "conduction_spin_splitting_coefficient_α_eV_Å": 0.24}, "ground_state": {"method": "r²SCAN", "program": "dft", "energy_above_hull_meV_per_atom": 65, "magnetic_order": "none"}, "notes_on_the_results": {"notes": ["r²SCAN's gap with the coupling, 0.41 eV, is well under HSE06's with spin–orbit coupling, 1.50, which can make the spin splittings many times too large.", "Without the coupling, neither edge is a threefold level that lies clear of the other bands, so no split-off energy is given.", "Spins at the valence edge: the band's two branches lie 15 meV apart. The edge lies 0.084 Å⁻¹ from A, where time reversal makes them meet, and 9.8 meV higher than the band there. Near A they have no splitting that is linear in k, or one with a coefficient under 0.05 eV Å. The fit gives about 0.047, which is too small to be resolved here.", "Spins at the conduction edge: the band's two branches lie 10.0 meV apart. The edge lies 0.021 Å⁻¹ from A, where time reversal makes them meet, and 1.4 meV lower than the band there. Near A they part by 2αk, with a linear coefficient α of 0.24 eV Å across [0 0 1] and next to nothing along it. The spins circle round the point at right angles to k, in Rashba's pattern. Their component along any one axis makes up at most 50% of their squared length, with each direction of k weighted by its splitting squared. Rashba's pattern makes up 100% of the spins' squared length, with the same weights.", "The remaining notes are on the crystal's structure and ground state.", "In r²SCAN, a gap as narrow as this crystal's is often half the real one, or less."]}, "run_times": {"this_property": ["r²SCAN+SOC single point with band energies (18 atoms, 64 k-points, with a search for the band edges over many further k-points): 80 s on 16 vCPUs (Intel Xeon)."]}}